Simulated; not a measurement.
{"film": "amorphous In–Si–Zn oxide (In:Si:Zn = 3:1:2)", "defect": "one H in an oxygen vacancy", "series": "Single H atoms in oxygen vacancies in amorphous In–Si–Zn oxide (In:Si:Zn = 3:1:2), from site to site", "method": "Plane-wave PAW DFT in our DFT code, at the one k-point (¼, ¼, ¼) and at the film's own fixed lattice. r²SCAN found the structures, with the middle of a smooth cutoff at 330 eV in the searches and then at 540 eV. HSE06, DD-PBE0 and HISS are single points at those structures, at 510 eV. DD-PBE0 has 1/ε∞ = 0.282 of exact exchange, by the film's calculated ε∞, and HISS is a double range-separated hybrid. An even number of electrons was relaxed without spin, and then tested for a lower magnetic state in r²SCAN, but in the hybrids only at saddles with a narrow gap. \"HSE06, relaxed\" is no single point, but has each structure converged again in HSE06. At each charge DFT relaxed starting structures about the site, and for a full shell that stayed there a learned potential proposed more. The lowest form at the site was taken, which needn't be the lowest in the cell. Where hops were searched, it then settled, step by step, into any lower minimum that it reaches with its electrons kept, either over less than 0.2 eV or, if that minimum is no hop away, by a way no higher than its lowest hop. Values are for the settled form unless they say otherwise. Only forms with the H on metal were searched, and a hydroxyl beside trapped electrons may lie lower, as one did by 1.1 eV in r²SCAN in a cell of amorphous SnO₂. Further electrons count as the defect's if a metal within 4.2 Å of the H has a good share of them, so their trap may be a new bond beside it. Some starts at −1 moved metals, an O or the H by 1 to 3 Å to make room for one, and how fast such a form arises is unknown. The learned potential followed up only the first round of those starts, and only where that gave a new or lower form. A formation energy has the Fermi level at the conduction edge, counts O from ½O₂ and H from ½H₂ at rest, and has Kumagai and Oba's correction for a charge's images. A level (q/q′) is the Fermi level at which those charges tie. Levels are counted from the same method's conduction edge in the perfect cell, with its atoms at rest, so a negative one is in the gap and a positive one in the band. That edge is at Γ, from a 2×2×2 mesh. Electrons that spread over more than a quarter of the atoms are the band's, and give no value. Atoms' shares and charges, lengths and harmonic wavenumbers are r²SCAN's. A free energy adds the ideal gas and three modes for each atom that comes or goes, and no other change in the film's vibrations or edges. To see whether the glass itself had relaxed, each full shell's form was undone, with any missing O put back in the best of up to 25 holes. A form one hop away wasn't, and may include such a gain. It's the end of one of the lowest few hops, and others may end lower. A metal counts as bonded to O and to H within 2.65 and 2.45 Å for In, 2.15 and 1.95 Å for Si and 2.5 and 2.25 Å for Zn. A bond to O is broken or made if it passes that by 0.15 Å on both sides. Coordinates are in Å from the O, the vacant site, the H or the middle of two H.", "film's_making": "The film is modelled by 6 cubic and periodic cells of 145 atoms, with no surface and no hydrogen of their own. They're fully oxidised (In at +3, Si at +4, Zn at +2), so no cation dopes them, and they have no carriers. A learned potential cooled each from a melt, at 30 K/ps from 1,900 to 700 K, at no pressure. Its cations began mixed at random, and cells so small can't show whether they would separate. r²SCAN relaxed the cells to zero pressure, though a cube keeps a shear stress, mostly of 1 to 2 GPa, and aged them: it put a vacancy (neutral, and +2) or a proton at each O, or a hydride beside each metal atom, relaxed, undid that and relaxed again, and kept forms that were over 0.04 eV lower with no O–O or metal–metal bond. A wider search can still find lower ones. A sputtered or ALD film isn't made so, and its structure may differ.", "known_errors": "A random sample of defects was repeated, across some tens of amorphous oxides of In or Sn with various other cations. At the same structures, 34 r²SCAN levels differed in VASP by 0.03 eV, and 70 formation energies by 0.05 (root mean squares; 2 and 4% of the gap). From each method's conduction edge, 136 levels lay on average 0.53 eV higher in r²SCAN than in the RPA with G₀W₀'s edge, and 0.38 higher in HSE06 (20 and 14% of G₀W₀'s gap). DD-PBE0's and HISS's differed from the RPA's by 2 and 4% of it (root mean squares), though their gaps are 19 and 23% wider. None of those was a one-electron level, or that of a hydroxyl's own search. The following tests are of the same methods in amorphous In–Ga–Zn oxides, and not in this film. At 34 sites r²SCAN's search was repeated with twice the effort and another seed. Of their 60 forms, 49 kept their energy within 0.05 eV. Seven came out lower, by up to 0.4 eV (about 30% of r²SCAN's gap), and four higher, by up to 0.75. Forms in five compositions were relaxed again in cells eight times as large, in r²SCAN at the lower cutoff and with no new search. Some bare vacancies then gave their electrons to the band, and fell by 0.4 to 1.5 eV (30% of r²SCAN's gap or more), so the small cell can hold forms that a film wouldn't. They were all three neutral ones whose filled level lay within 0.3 eV of the conduction edge, three of 13 from there to 0.7, and seven of nine at +1 within 0.6, but none of 13 deeper forms. With electrons kept at the defect, 39 levels moved by 0.05 eV (root mean square; 4% of that gap), and 81 formation energies by 0.06, but 20 others, in which more than five atoms move over 0.5 Å, by 0.18 (15%). Those tests were made before starts that rearrange the film were added at −1. With about twice the starts, that form's energy then stayed within 0.05 eV at 11 of 16 sites, fell at two, by up to 0.7 eV (about half of r²SCAN's gap), and rose at three, by up to 0.5. In cells eight times as large, 20 forms with two electrons trapped beside one H were relaxed again too. Five of the nine whose filled level lay over r²SCAN's conduction edge or within 0.3 eV of it gave them to the band, but none of 11 deeper ones. With their electrons kept, their levels moved by 0.05 eV (root mean square; 3% of r²SCAN's gap).", "lab_check": "Nothing that this method gives for defects in this film has been checked against measurements. Against six measured amorphous oxides with Sn or Mg, HSE06's gaps were on average 31% too narrow, and HISS's and DD-PBE0's 12 and 15% off (root mean squares). What follows is of the same method in oxides of In, Ga and Zn alone. We found no measured thermodynamic level or formation energy of this defect in an amorphous film, so those and their trends with composition are unchecked. In crystalline ZnO, r²SCAN makes H on an O site a shallow donor, as is observed. Five of hydrogen's harmonic wavenumbers in crystalline ZnO and In₂O₃ were 5.3% from measured ones in r²SCAN (root mean square, with the stretches' anharmonicity taken out), which just misses our bar of 5%. This defect's two were 8% low and 5% high. HSE06's gap of amorphous InGaZnO₄ is 21% under measured ones, and DD-PBE0's and HISS's are 8 to 9% over.", "cell": {"atoms": "In30 Si10 Zn20 O85", "side_Å": 12.18, "film's_density_g/cm³": 5.81}, "site": "cell 1, site 87 (In2Zn2), an O that was chosen at random, apart from its cell's others", "that_O_in_the_perfect_film": {"its_metals_(and_how_many_O_each_has)": "Zn at 1.99 Å (4 O), In at 2.10 Å (6 O), In at 2.12 Å (6 O), Zn at 2.17 Å (4 O)", "Bader_charge_e": -1.27, "electron's_potential_energy_over_the_mean_at_O_eV": 0.07, "atoms_within_3.5_Å_xyz": "O 0.00 0.00 0.00; Zn -1.89 0.45 -0.45; In 1.70 -1.16 -0.41; In -0.22 -0.36 2.08; Zn 0.87 1.73 -0.98; O -1.75 1.19 1.53; O 1.33 0.20 -2.24; O 1.30 -2.05 1.57; O 1.26 1.41 2.23; O 0.57 -2.71 -1.37; O -0.01 3.18 -0.06; O -1.93 2.06 -1.59; In 0.14 -1.46 -3.02; O 3.27 0.29 0.82"}, "cell's_gap_eV": {"r²SCAN": 1.55, "HSE06": 2.65, "DD-PBE0": 3.65, "HISS": 3.57, "HSE06, relaxed": 2.72}, "calculated_static_permittivity_in_the_correction": 13.3, "charges": [{"charge": "+1", "starting_structures": "28", "hydrogen_is": "H on metal", "hydrogen": [{"nearest_O_Å": 2.625, "its_metals": "In at 1.89 Å (5 O), In at 1.92 Å (5 O)", "Bader_charge_e": -0.44}], "from_the_chosen_site_Å": 0.32, "film's_change": {"furthest_move": "Zn by 1.09 Å", "move_over_0.5_Å": "1 Zn and 1 O", "bonds_broken": "1 Zn–O", "bonds_made": "1 Zn–O"}, "atoms_within_3.5_Å_xyz": "H 0.00 0.00 0.00; In 1.60 -0.84 -0.55; In -0.32 -0.21 1.88; O -1.57 1.49 1.49; O 1.11 0.52 -2.33; O 1.23 -1.87 1.40; O 1.20 1.57 1.98; Zn 0.85 2.27 -1.49; O 0.44 -2.38 -1.53; Zn -2.66 0.68 -1.59; O 3.18 0.46 0.58; In -0.03 -1.15 -3.17; O -0.09 3.43 -0.34; O -1.92 -1.41 2.54", "H's_wavenumbers_cm⁻¹": [1402, 1094, 555], "formation_energy_eV": {"r²SCAN": 3.15, "HSE06": 3.11, "DD-PBE0": 3.55, "HISS": 3.7, "HSE06, relaxed": 3.14}, "of_which_the_images'_correction_in_r²SCAN_eV": 0.09, "a_lower_form_one_hop_away": {"hop": "from H on metal to a hydroxyl", "barrier_in_r²SCAN_eV": 1.03, "formation_energy_eV": {"r²SCAN": 2.95, "HSE06": 2.7, "DD-PBE0": 3.14, "HISS": 3.28, "HSE06, relaxed": 2.73}}, "to_add_for_a_free_energy_eV": {"for its O, against 0.2 bar of O₂": {"100 °C": -0.39}, "for its H, against 0.05 bar of H₂": {"100 °C": 0.3}, "note": "Those two gases can't be in equilibrium together. In H₂, water sets a far lower potential for O, which wasn't calculated."}}, {"charge": "0", "starting_structures": "9, of which 7 gave electrons to the conduction band", "hydrogen_is": "H on metal", "hydrogen": [{"nearest_O_Å": 2.547, "its_metals": "Zn at 1.72 Å (3 O), In at 2.22 Å (3 O)", "Bader_charge_e": -0.44}], "trapped_electrons": {"of_the_highest_filled_level": "In with 3 O has 21% (and gains 0.55 e), In with 5 O has 11% (and gains 0.27 e)", "closest_of_those_metals": "In–In at 2.82 Å, against 3.25 in the perfect film"}, "from_the_chosen_site_Å": 0.75, "film's_change": {"furthest_move": "In by 3.01 Å", "move_over_0.5_Å": "4 In, 7 O and 1 Zn", "bonds_broken": "6 In–O and 2 Zn–O", "bonds_made": "5 In–O, 1 Si–O and 4 Zn–O"}, "trapped_electrons'_Kohn–Sham_level_eV": {"r²SCAN": -0.38, "HSE06": -1.0, "DD-PBE0": -1.92, "HISS": -1.63, "HSE06, relaxed": -0.94}, "formation_energy_eV": {"r²SCAN": 4.95, "HSE06": 4.64, "DD-PBE0": 4.68, "HISS": 5.0, "HSE06, relaxed": 4.64}}, {"charge": "−1", "starting_structures": "74, of which 37 gave electrons to the conduction band, 5 went to another place or bonding and 2 trapped their charge elsewhere in the film", "hydrogen_is": "H on metal", "hydrogen": [{"nearest_O_Å": 2.484, "its_metals": "Zn at 1.58 Å (3 O), In at 2.03 Å (5 O)", "Bader_charge_e": -0.48}], "trapped_electrons": {"of_the_highest_filled_level": "In with 4 O has 20% (and gains 0.63 e), In with 5 O has 16% (and gains 0.45 e)", "closest_of_those_metals": "In–In at 2.82 Å, against 3.25 in the perfect film"}, "from_the_chosen_site_Å": 1.7, "film's_change": {"furthest_move": "O by 0.44 Å", "bonds_made": "1 In–O"}, "atoms_within_3.5_Å_xyz": "H 0.00 0.00 0.00; Zn -1.13 0.83 0.73; In 0.87 -1.03 -1.52; O 2.26 0.62 -0.82; O -1.21 -1.46 -1.82; O 1.42 -2.33 0.03; O -2.60 -0.49 0.79; In 2.44 -0.74 1.11; O -1.20 2.55 -0.28; Zn 1.93 2.28 0.15; In -1.82 -2.40 -0.05; O -0.76 1.40 2.68; O 0.57 0.21 -3.24; In 0.82 -0.23 3.37; Si -0.64 2.96 -1.75", "H's_wavenumbers_cm⁻¹": [1829, 695, 501], "trapped_electrons'_Kohn–Sham_level_eV": {"r²SCAN": -0.25, "HSE06": -0.8, "DD-PBE0": -1.68, "HISS": -1.27, "HSE06, relaxed": -0.94}, "formation_energy_eV": {"r²SCAN": 4.43, "HSE06": 3.99, "DD-PBE0": 3.6, "HISS": 3.95, "HSE06, relaxed": 3.95}, "of_which_the_images'_correction_in_r²SCAN_eV": 0.09, "to_add_for_a_free_energy_eV": {"for its O, against 0.2 bar of O₂": {"100 °C": -0.39}, "for its H, against 0.05 bar of H₂": {"100 °C": 0.3}, "note": "Those two gases can't be in equilibrium together. In H₂, water sets a far lower potential for O, which wasn't calculated."}}], "level_(+1/−1)_from_the_conduction_edge_eV": {"r²SCAN": 0.64, "HSE06": 0.44, "DD-PBE0": 0.03, "HISS": 0.12, "HSE06, relaxed": 0.4}, "that_level_with_the_lower_forms_one_hop_away_eV": {"r²SCAN": 0.74, "HSE06": 0.64, "DD-PBE0": 0.23, "HISS": 0.33, "HSE06, relaxed": 0.61}, "stable_charge_at_the_conduction_edge,_before_any_hop": {"r²SCAN": "+1", "HSE06": "+1", "DD-PBE0": "+1", "HISS": "+1", "HSE06, relaxed": "+1"}, "those_methods_agree_on_it": true, "formation_energy_of_this_site's_vacancy_with_no_H,_before_any_settling_elsewhere,_by_charge_eV": {"+2": {"r²SCAN": 3.36, "HSE06": 3.4, "DD-PBE0": 4.29, "HISS": 4.38, "HSE06, relaxed": 3.44}, "0": {"r²SCAN": 3.41, "HSE06": 3.07, "DD-PBE0": 3.12, "HISS": 3.4, "HSE06, relaxed": 3.06}}, "energy_of_filling_it_from_H₂,_for_each_H,_with_electrons_at_the_conduction_edge_eV": {"from charge 0 to +1": {"r²SCAN": -0.26, "HSE06": 0.04, "DD-PBE0": 0.44, "HISS": 0.3, "HSE06, relaxed": 0.08}, "from charge +2 to +1": {"r²SCAN": -0.21, "HSE06": -0.29, "DD-PBE0": -0.73, "HISS": -0.68, "HSE06, relaxed": -0.3}}, "notes": ["At charge 0, in r²SCAN, the highest filled level lies over the conduction edge or within 0.6 eV of it, so in a larger cell the band may take its electrons.", "At charge 0, the program warns of unconfirmed_state in r²SCAN, HSE06, DD-PBE0, HISS and relaxed HSE06.", "At charge −1, in r²SCAN, the highest filled level lies over the conduction edge or within 0.3 eV of it, so in a larger cell the band may take its electrons."], "note_on_the_runs": "A run of rough relaxations has up to four, with the time of all and the steps of the longest.", "run_times": ["rough r²SCAN relaxations of a search, in our DFT code, 40 runs (145 atoms): 59 to 1,114 s each on 4 vCPUs (AMD EPYC, Intel Xeon).", "relaxations with a learned potential, and not DFT, 2 runs (145 atoms): 7 to 8 s each on one shared H100.", "r²SCAN relaxation and single point, in our DFT code, 5 runs (145 atoms): 111 to 763 s each on 8 vCPUs (AMD EPYC, Intel Xeon).", "single points in HSE06, DD-PBE0, HISS, with the search for lower states, in our DFT code, 4 runs (145 atoms): 40 to 187 s each on one H100.", "HSE06 relaxation and single point, in our DFT code, 4 runs (145 atoms): 20 to 61 s each on one H100.", "r²SCAN force constants by finite differences, in our DFT code, 3 runs (145 atoms): 111 to 121 s each on 8 vCPUs (AMD EPYC).", "the molecule O₂ in each method, in our DFT code (2 atoms): 42 s on one H200.", "the molecule H₂ in each method, in our DFT code (2 atoms): 59 s on one H200.", "single points in r²SCAN, HSE06, DD-PBE0, HISS, with the search for lower states, in our DFT code (145 atoms): 98 s on one H100.", "single points in HSE06, with the search for lower states, in our DFT code (145 atoms): 28 s on one H100."]}